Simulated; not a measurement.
{"formula": "FePd2Pt3", "space_group": "Cmmm", "property": "magnetic ground state among collinear orders", "method": {"name": "r²SCAN", "program": "dft", "known_error": "On metals of V to Ni other than oxides and halides in our tests, it told rightly whether a magnet has a net moment or is an antiferromagnet in 82 of 96, made strong magnets' net moments 14% too large on average, and gave moments to 13 of 22 that have no magnetic order. Its competing phases and elements may have used any of our builds. Put on one zero, their energies agreed within 0.13 meV per atom in nine of ten, but about one magnetic run in fifty ended in another state."}, "notes": ["The moments are spins alone, and a site's is that within a sphere whose radius is about 0.4 of its atom's shortest bond.", "A label such as Pd1 counts that element's sites, in the structure's order.", "The values with spin–orbit coupling rest on a further run, with no atom moved and the spins started along c. All the others leave it out.", "Moments that are too large can reverse the polarisation's sign, as they do in iron.", "In our tests r²SCAN made most magnetic metals' net moments too large, a few by over half. A weak moment can be several times too large, and even a large one may not be real."], "caution": "Some of these results are doubtful; see the notes after them.", "structure": {"cell": {"a": 3.904, "b": 11.79, "c": 7.694}, "sites": [["Fe", "4i", 0, 0.3395, 0], ["Pd", "2a", 0, 0, 0], ["Pd", "2d", 0, 0, 0.5], ["Pd", "4j", 0, 0.3312, 0.5], ["Pt", "4l", 0, 0.5, 0.2456], ["Pt", "8n", 0, 0.1698, 0.233]], "relaxed_in": "r²SCAN", "starting_structure": "a calculated one from the Alexandria database"}, "values": {"magnetic_order": "ferromagnetic", "kind_of_order_is_decided_in_this_method": true, "net_moment_μB_per_formula_unit": 5.12, "magnetisation_T": 0.67, "site_moments_μB": {"Fe": 3.51, "Pd1": 0.37, "Pd2": 0.3, "Pd3": 0.26, "Pt1": 0.36, "Pt2": 0.4}, "spin_polarisation_at_fermi_level_percent": -22, "with_spin_orbit": {"sizes_of_spin_moments_μB": {"Fe": 3.49, "Pd": {"from": 0.21, "to": 0.35}, "Pt": 0.35}, "net_spin_moment_μB_per_formula_unit": 4.91}, "without_it_on_the_same_k_points": {"sizes_of_spin_moments_μB": {"Fe": 3.51, "Pd": {"from": 0.23, "to": 0.37}, "Pt": 0.38}, "net_spin_moment_μB_per_formula_unit": 5.04}, "list_of_orders": [{"order": "parallel spins", "energy_meV_per_magnetic_atom": 0}, {"order": "spins opposed in none of the Fe–Fe pairs at 2.88 Å, none at 3.79 Å and half at 7.69 Å", "energy_meV_per_magnetic_atom": 14.9}, {"order": "spins opposed in none of the Fe–Fe pairs at 2.88 Å, none at 3.79 Å and all at 7.69 Å", "energy_meV_per_magnetic_atom": 23}, {"order": "spins opposed in none of the Fe–Fe pairs at 2.88 Å, all at 3.79 Å and none at 7.69 Å", "energy_meV_per_magnetic_atom": 41}, {"order": "spins opposed in all of the Fe–Fe pairs at 2.88 Å, none at 3.79 Å and none at 7.69 Å", "energy_meV_per_magnetic_atom": 67}]}, "ground_state": {"method": "r²SCAN", "program": "dft", "energy_above_hull_meV_per_atom": 0}, "notes_on_the_results": {"notes": ["By their coarse meshes of k-points, the list's energies can be several meV off.", "The polarisation is averaged over about 0.1 eV, and is negative since it favours the minority spin.", "This is the lowest state found from 15 collinear starts. The list's distances and energies, per Fe, are from rougher runs with fewer k-points, on the structure relaxed from parallel spins. With the full k-points, and relaxed only where that promised a gain, the best other state of short period (spins opposed in none of the pairs at 2.88 Å, none at 3.79 Å and all at 7.69 Å) lies 25 meV per Fe higher. An order that turns over less often, as with two layers up and two down, or unevenly, as with one spin in four, lies closer to parallel spins, at +14.2 meV per Fe with the full k-points, but isn't counted as the best other state. The list leaves out further states, from +55 up."]}}